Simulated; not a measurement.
{"formula": "NiSi64", "space_group": "P-43m", "property": "Raman spectrum", "method": {"name": "harmonic modes at Γ, from force constants, Born charges and Raman tensors by perturbation theory in r²SCAN, with Placzek's formula for a powder's areas at 532 nm and 300 K, off resonance", "program": "The DFT code, with our own scripts for the modes, their symmetries and their areas", "known_error": "In our tests on 40 insulators, half of 110 measured Raman lines were met within 1.4%, and nine in ten within 7%; none of those crystals had an imaginary mode at Γ."}, "notes": ["Strongest means of largest area. Widths aren't calculated, and a narrow line may stand taller.", "A mode whose frequency is imaginary or zero has no Raman strength.", "Only a few kinds of bond are examined in naming a mode's motion, so it may also stretch others.", "Polar modes are given at their transverse frequencies, with only the Raman area that is scattered within about 15 cm⁻¹ of those. Their longitudinal and oblique waves scatter at other frequencies, and are left out of the lines, the total and the shares.", "But for a few atoms, the crystal's cell is nearly 32 copies of a smaller one.", "The smaller cell's bands and phonon branches are folded into this one's zone, so a gap may be direct, or a state or mode lie at Γ, only by that folding.", "A negative frequency is an imaginary one.", "Stability away from Γ wasn't calculated.", "The remaining notes are on the crystal's structure and ground state.", "In an intermetallic compound, boride, carbide or silicide of a transition metal, the gap in r²SCAN can be too wide as well as too narrow."], "caution": "Some of these results are doubtful; see the notes after them.", "structure": {"cell": {"a": 10.888}, "sites": [["Ni", "1a", 0, 0, 0], ["Si", "4e", 0.1268, 0.1268, 0.1268], ["Si", "4e", 0.2513, 0.2513, 0.2513], ["Si", "4e", 0.625, 0.625, 0.625], ["Si", "4e", 0.7499, 0.7499, 0.7499], ["Si", "6f", 0.2493, 0, 0], ["Si", "6g", 0.2501, 0.5, 0.5], ["Si", "12h", 0.2496, 0.5, 0], ["Si", "12i", 0.125, 0.125, 0.6256], ["Si", "12i", 0.3753, 0.3753, 0.1247]], "relaxed_in": "r²SCAN", "starting_structure": "a calculated one from the Open Quantum Materials Database"}, "values": {"lines_allowed_by_symmetry": 54, "strongest_line_cm-1": null, "strongest_line_percent_of_area": null, "strongest_line_efficiency_1e-9_per_cm_per_sr": null, "total_efficiency_1e-9_per_cm_per_sr": null, "lines": [{"frequency_cm-1": -39, "symmetry": "T2", "area_percent_of_strongest": null, "kinetic_energy_and_motion": "Ni 81%, Si 19%; stretches Ni–Si"}, {"frequency_cm-1": 107, "symmetry": "E", "area_percent_of_strongest": null, "kinetic_energy_and_motion": "Si 100%"}, {"frequency_cm-1": 120, "symmetry": "T2", "area_percent_of_strongest": null, "kinetic_energy_and_motion": "Si 97%"}, {"frequency_cm-1": 129, "symmetry": "T2", "area_percent_of_strongest": null, "kinetic_energy_and_motion": "Si 98%"}, {"frequency_cm-1": 136, "symmetry": "T2", "area_percent_of_strongest": null, "kinetic_energy_and_motion": "Si 99%"}, {"frequency_cm-1": 138, "symmetry": "E", "area_percent_of_strongest": null, "kinetic_energy_and_motion": "Si 100%"}, {"frequency_cm-1": 149, "symmetry": "T2", "area_percent_of_strongest": null, "kinetic_energy_and_motion": "Si 99%"}, {"frequency_cm-1": 162, "symmetry": "T2", "area_percent_of_strongest": null, "kinetic_energy_and_motion": "Si 94%"}, {"frequency_cm-1": 202, "symmetry": "T2", "area_percent_of_strongest": null, "kinetic_energy_and_motion": "Si 100%"}, {"frequency_cm-1": 204, "symmetry": "E", "area_percent_of_strongest": null, "kinetic_energy_and_motion": "Si 100%"}, {"frequency_cm-1": 205, "symmetry": "T2", "area_percent_of_strongest": null, "kinetic_energy_and_motion": "Si 100%"}, {"frequency_cm-1": 206, "symmetry": "A1", "area_percent_of_strongest": null, "kinetic_energy_and_motion": "Si 100%"}, {"frequency_cm-1": 211, "symmetry": "E", "area_percent_of_strongest": null, "kinetic_energy_and_motion": "Si 100%"}, {"frequency_cm-1": 212, "symmetry": "A1", "area_percent_of_strongest": null, "kinetic_energy_and_motion": "Si 100%"}, {"frequency_cm-1": 216, "symmetry": "T2", "area_percent_of_strongest": null, "kinetic_energy_and_motion": "Si 99%"}, {"frequency_cm-1": 243, "symmetry": "E", "area_percent_of_strongest": null, "kinetic_energy_and_motion": "Si 100%"}, {"frequency_cm-1": 244, "symmetry": "T2", "area_percent_of_strongest": null, "kinetic_energy_and_motion": "Si 100%"}, {"frequency_cm-1": 251, "symmetry": "A1", "area_percent_of_strongest": null, "kinetic_energy_and_motion": "Si 100%"}, {"frequency_cm-1": 283, "symmetry": "E", "area_percent_of_strongest": null, "kinetic_energy_and_motion": "Si 100%"}, {"frequency_cm-1": 285, "symmetry": "T2", "area_percent_of_strongest": null, "kinetic_energy_and_motion": "Si 100%"}, {"frequency_cm-1": 289, "symmetry": "T2", "area_percent_of_strongest": null, "kinetic_energy_and_motion": "Si 100%"}, {"frequency_cm-1": 291, "symmetry": "A1", "area_percent_of_strongest": null, "kinetic_energy_and_motion": "Si 100%"}, {"frequency_cm-1": 352, "symmetry": "E", "area_percent_of_strongest": null, "kinetic_energy_and_motion": "Si 100%"}, {"frequency_cm-1": 352, "symmetry": "T2", "area_percent_of_strongest": null, "kinetic_energy_and_motion": "Si 100%"}, {"frequency_cm-1": 359, "symmetry": "T2", "area_percent_of_strongest": null, "kinetic_energy_and_motion": "Si 100%"}, {"frequency_cm-1": 378, "symmetry": "T2", "area_percent_of_strongest": null, "kinetic_energy_and_motion": "Si 100%"}, {"frequency_cm-1": 382, "symmetry": "A1", "area_percent_of_strongest": null, "kinetic_energy_and_motion": "Si 100%"}, {"frequency_cm-1": 409, "symmetry": "T2", "area_percent_of_strongest": null, "kinetic_energy_and_motion": "Si 100%; stretches Si–Si"}, {"frequency_cm-1": 410, "symmetry": "E", "area_percent_of_strongest": null, "kinetic_energy_and_motion": "Si 100%"}, {"frequency_cm-1": 413, "symmetry": "A1", "area_percent_of_strongest": null, "kinetic_energy_and_motion": "Si 100%; stretches Si–Si"}, {"frequency_cm-1": 413, "symmetry": "T2", "area_percent_of_strongest": null, "kinetic_energy_and_motion": "Si 100%"}, {"frequency_cm-1": 418, "symmetry": "T2", "area_percent_of_strongest": null, "kinetic_energy_and_motion": "Si 100%; stretches Si–Si"}, {"frequency_cm-1": 421, "symmetry": "A1", "area_percent_of_strongest": null, "kinetic_energy_and_motion": "Si 100%"}, {"frequency_cm-1": 422, "symmetry": "E", "area_percent_of_strongest": null, "kinetic_energy_and_motion": "Si 100%; stretches Si–Si"}, {"frequency_cm-1": 424, "symmetry": "A1", "area_percent_of_strongest": null, "kinetic_energy_and_motion": "Si 100%; stretches Si–Si"}, {"frequency_cm-1": 425, "symmetry": "T2", "area_percent_of_strongest": null, "kinetic_energy_and_motion": "Si 100%; stretches Si–Si"}, {"frequency_cm-1": 459, "symmetry": "T2", "area_percent_of_strongest": null, "kinetic_energy_and_motion": "Si 100%; stretches Si–Si"}, {"frequency_cm-1": 464, "symmetry": "E", "area_percent_of_strongest": null, "kinetic_energy_and_motion": "Si 100%; stretches Si–Si"}, {"frequency_cm-1": 464, "symmetry": "T2", "area_percent_of_strongest": null, "kinetic_energy_and_motion": "Si 100%; stretches Si–Si"}, {"frequency_cm-1": 471, "symmetry": "E", "area_percent_of_strongest": null, "kinetic_energy_and_motion": "Si 100%; stretches Si–Si"}, {"frequency_cm-1": 472, "symmetry": "T2", "area_percent_of_strongest": null, "kinetic_energy_and_motion": "Si 100%; stretches Si–Si"}, {"frequency_cm-1": 473, "symmetry": "A1", "area_percent_of_strongest": null, "kinetic_energy_and_motion": "Si 100%; stretches Si–Si"}, {"frequency_cm-1": 477, "symmetry": "T2", "area_percent_of_strongest": null, "kinetic_energy_and_motion": "Si 100%; stretches Si–Si"}, {"frequency_cm-1": 480, "symmetry": "T2", "area_percent_of_strongest": null, "kinetic_energy_and_motion": "Si 100%; stretches Si–Si"}, {"frequency_cm-1": 487, "symmetry": "E", "area_percent_of_strongest": null, "kinetic_energy_and_motion": "Si 100%; stretches Si–Si"}, {"frequency_cm-1": 488, "symmetry": "T2", "area_percent_of_strongest": null, "kinetic_energy_and_motion": "Si 100%; stretches Si–Si"}, {"frequency_cm-1": 490, "symmetry": "T2", "area_percent_of_strongest": null, "kinetic_energy_and_motion": "Si 100%; stretches Si–Si"}, {"frequency_cm-1": 492, "symmetry": "E", "area_percent_of_strongest": null, "kinetic_energy_and_motion": "Si 100%; stretches Si–Si"}, {"frequency_cm-1": 493, "symmetry": "T2", "area_percent_of_strongest": null, "kinetic_energy_and_motion": "Si 100%; stretches Si–Si"}, {"frequency_cm-1": 494, "symmetry": "A1", "area_percent_of_strongest": null, "kinetic_energy_and_motion": "Si 100%; stretches Si–Si"}, {"frequency_cm-1": 495, "symmetry": "T2", "area_percent_of_strongest": null, "kinetic_energy_and_motion": "Si 100%; stretches Si–Si"}, {"frequency_cm-1": 496, "symmetry": "E", "area_percent_of_strongest": null, "kinetic_energy_and_motion": "Si 100%; stretches Si–Si"}, {"frequency_cm-1": 500, "symmetry": "A1", "area_percent_of_strongest": null, "kinetic_energy_and_motion": "Si 100%; stretches Si–Si"}, {"frequency_cm-1": 515, "symmetry": "T2", "area_percent_of_strongest": null, "kinetic_energy_and_motion": "Si 100%; stretches Si–Si"}], "optical_modes_by_where_symmetry_allows_them": {"Raman": "11A1 + 14E", "Raman and infrared": "29T2", "neither Raman nor infrared": "3A2 + 21T1"}, "mean_electronic_permittivity": 12.47}, "ground_state": {"method": "r²SCAN", "program": "dft", "energy_above_hull_meV_per_atom": 30, "magnetic_order": "none"}, "notes_on_the_results": {"notes": ["In r²SCAN the least direct gap is only 0.56 eV, under our limit of 0.7 eV, below which a response of third order depends strongly on the gap, and may not be converged. So the lines' areas are unsettled, and nothing that rests on them counts as a value.", "By the unsettled areas, the line of largest area above 50 cm⁻¹, at 515 cm⁻¹ and of symmetry T2, has an efficiency of 5112 × 10⁻⁹ per cm and steradian, and 78% of the area of all the transverse lines above 50 cm⁻¹. Together, they have 6566 × 10⁻⁹ per cm and steradian.", "For the three strongest lines by the unsettled areas, the sites with at least 15% of the kinetic energy are: Si9 (21%), Si7 (20%) and Si8 (19%) in the T2 line at 515 cm⁻¹; Si5 (22%), Si7 (21%) and Si8 (21%) in the E line at 107 cm⁻¹; Si9 (25%) and Si2 (18%) in the A1 line at 251 cm⁻¹. An element's sites are numbered in the structure's order.", "With a least direct gap of only 0.56 eV in r²SCAN, the Raman strengths are rough, and in our test a gap of 1.2 eV gave ZnO the wrong strongest line. They grow fast as a gap narrows, so any error in the gap shows in them, and a laser of 2.33 eV that is near the real gap, or above it, gives other strengths, by resonance.", "An imaginary frequency means that in r²SCAN the crystal would distort along that vibration. Moving the atoms along the vibration at 39i cm⁻¹ would lower the space group to R3m or Cmm2, or further, depending on how its components are combined."]}, "run_times": {"this_property": ["r²SCAN DFPT Γ-point phonons, permittivity and Born charges with their ground state (65 atoms, 32 k-points, further k-points of its own for the field's response): 4.1 min on 16 vCPUs (AMD EPYC).", "r²SCAN DFPT Γ-point phonons with their ground state (65 atoms, 128 k-points): 18 min on 16 vCPUs (Intel Xeon).", "r²SCAN DFPT Raman tensors and χ⁽²⁾ with their ground state (65 atoms, 3×3×3 k-mesh, 5×5×5 k-mesh for the density and further k-points of its own for the field's response): 28 min on 16 vCPUs (AMD EPYC).", "Together these used 13 vCPU-hours."]}}